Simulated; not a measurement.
{"formula": "BAs", "crystal": "BAs", "space_group": "F-43m", "property": "how much a point defect lowers the lattice thermal conductivity", "of": {"defect": "Mo between the atoms", "charge": 0, "unpaired_electrons": 0, "masses_amu": {"Mo": 96.0}, "1e20_per_cm3_as_percent_of_the_atoms": 0.14}, "series": ["Defects between the atoms in BAs, at a charge of 0, as scatterers of heat", "Mo between the atoms in BAs, at each charge, as a scatterer of heat", "Mo between the atoms in different crystals, at a charge of 0, as a scatterer of heat"], "method": {"programs": "VASP 6.6.1 for the forces, phono3py 4.13 for three-phonon scattering and the Boltzmann equation, FourPhonon 1.3 for four-phonon scattering, and our own scripts for the sum over the three lowest branches, isotope scattering (by Tamura's formula), relaxations, force constants and T-matrix", "steps": ["The defect's spin and starting structure were taken from a separate search of ours in VASP, among several structures. By that search's energies in r²SCAN, set against HSE06's band edges, this is its stable charge for Fermi levels from 0.57 to 1.83 eV above the valence-band top, in a gap of 1.83 eV.", "It was relaxed in r²SCAN in supercells of 64 and 216 sites, and from r²SCAN's structure in HSE06 and in PBEsol in 64, each at that method's own lattice constants. Since one k-point can distort a defect in the small supercell, r²SCAN relaxed it there with 4 symmetric ones, and the force that one alone then leaves was taken out of the other two methods' relaxations. Its distances and stretching constants are given for the large supercell in r²SCAN, and for the small one in the other two.", "In each of those, force constants were calculated for the guest and its first neighbours, and for any far-moved or spin-bearing atoms and their neighbours, by moves of ±0.02 Å, with symmetry used for equivalent atoms. HSE06 and PBEsol take the change from the small supercell to the large one from r²SCAN. Further out, to about 9 Å, the change in the force constants comes from the defect's strain and the pure crystal's third-order constants.", "Each phonon's rate of scattering is the T-matrix's, which holds to all orders for one defect in an endless crystal (after Mingo and others, 2010). It's averaged over the defect's orientations, multiplied by the concentration, and added to the phonon's other rates. A rate that is given for a frequency is a weighted mean over the phonons within about 12% of it, each scaled to it as the fourth power (or within about 20% and as the square, for the pure crystal's). So near a sharp resonance it can be far from the rate at that very frequency. Mass and bonds interfere, so their separate parts don't add up to the whole. A resonance here is a frequency at which one scattering channel's phase shift rises through an odd multiple of π/2, where that channel scatters as strongly as it can. It may be sharp or very broad, and is counted only if the shift goes on by at least 0.1π before it falls back. The shifts are found with the crystal's spectrum smoothed over about 0.2% of its highest frequency, so a resonance that needs a sharper feature of that spectrum, such as a flat band's edge, isn't counted. In 200 tests on coarser grids of frequencies and wavevectors, 96% gave the same result within 3%. In the others the lowest resonance moved by up to 60%, or was found on only one grid.", "The pure crystal was relaxed in each method, at 0 K and with no thermal expansion. HSE06's was relaxed in r²SCAN with the hybrid's change in the forces and stress added, as found in a supercell of 64 atoms.", "Its harmonic force constants come from moving each atom by ±0.02 Å, in r²SCAN in a supercell of 216 atoms. HSE06's and PBEsol's are those, plus the method's own difference from r²SCAN in 64 atoms. Each supercell has one k-point, away from Γ, and a cutoff of 420 eV. The dipoles' long-range part has VASP's Born charges in PBEsol, and the electronic permittivity in r²SCAN from our DFT code.", "Its third- and fourth-order constants were fitted to the forces in small, randomly shaken supercells, in r²SCAN and in PBEsol. HSE06 has no fit of its own. It takes r²SCAN's, with the third order multiplied by 1.04, the ratio of the two methods' cubic forces in one shaken supercell.", "The conductivity is the lattice's alone, with three-phonon, four-phonon and natural isotope scattering, and is a mean over directions unless one is named. Relaxation times were summed over a mesh of 29,791 wavevectors, except in the three lowest branches, which our own script summed over 6,000 distinct ones that crowd towards Γ. There the three- and four-phonon rates are interpolated, with the three-phonon ones near Γ calculated on meshes two and four times as fine. For longer waves than were calculated, both are taken to fall as the square of the frequency. What the full solution of the Boltzmann equation adds to the relaxation times' result was taken from a mesh of 9,261 wavevectors, and the tunnelling between branches was added."], "known_error": "This method missed our pass mark against measurements at 300 K. For 11 impurities that give few free carriers, r²SCAN's added thermal resistivity is typically off by a factor of 1.6, either way, where the mark was 1.5. The worst three are off by 2.5 to 3, and the conductivity itself typically by 22%. Of 21 pairs of their samples that differ clearly, 15 are in the right order. A twelfth impurity gave no result. No interstitial is in that check. The change in the force constants is cut off beyond the nearest atoms, in every method alike. Against r²SCAN's own forces for a frozen sound wave, on ten dopants, that put the bonds' part of the scattering off by about 10% in the middle of the acoustic band, and by a typical factor of 1.5 (2.7 at worst) at the lowest frequencies tested, either way. Against published calculations of 12 defects, r²SCAN's added resistivity is within 40% for nine. For three shallow dopants it's about two to four times smaller than theirs, which we haven't explained."}, "results": {"r²SCAN": {"mean_conductivity_at_300_K_W_per_m_K": {"pure": 1450, "1e17 per cm³": 1370, "1e18 per cm³": 967, "1e19 per cm³": 310, "1e20 per cm³": 78.0, "1e21 per cm³": 22.5}, "defects_per_cm3_that_lower_it_by": {"a tenth": 2.1e+17, "half": 2.2e+18}, "with_1e20_defects_per_cm3": {"fall_at_300_K_percent": 95, "added_thermal_resistivity_at_300_K_m_K_per_kW": 12, "conductivity_at_300_K_with_part_of_the_scattering_W_per_m_K": {"the change of the bonds alone, as if the guest had no mass": 81.1}, "other_conductivities_W_per_m_K": {"at 200 K": {"pure": 2620, "with_defects": 104}, "at 400 K": {"pure": 882, "with_defects": 65.7}, "at 600 K": {"pure": 435, "with_defects": 53.1}, "with boundaries that limit free paths to 20 nm, at 300 K": {"pure": 24.7, "with_defects": 13.5}, "with boundaries that limit free paths to 100 nm, at 300 K": {"pure": 111, "with_defects": 25.9}, "with boundaries that limit free paths to 1000 nm, at 300 K": {"pure": 617, "with_defects": 40.7}}, "below_which_half_of_the_heat_is_carried_by_relaxation_times_at_300_K": {"frequency_THz": {"pure": 5.7}, "free_path_nm": {"pure": 870}}, "mean_scattering_rates_of_phonons_at_300_K_per_ns": {"1.5 THz": {"in_the_pure_crystal": 3.8}, "2 THz": {"in_the_pure_crystal": 7.9}, "3 THz": {"in_the_pure_crystal": 8.1}, "4 THz": {"in_the_pure_crystal": 4.7}, "6 THz": {"in_the_pure_crystal": 3.8}, "8 THz": {"in_the_pure_crystal": 9.2}}}, "lowest_resonance": {"frequency_THz": 3.0}, "the_guest's_neighbours": [{"to": "1 B", "distance_Å": 2.14, "stretching_constant_eV_per_Å2": 6.1}, {"to": "3 B", "distance_Å": 2.16, "stretching_constant_eV_per_Å2": 6.1}, {"to": "6 As", "distance_Å": 2.56, "stretching_constant_eV_per_Å2": 8.8}], "principal_stiffnesses_against_moving_that_atom_alone_eV_per_Å2": {"Mo": [26.9, 26.9, 26.9]}}, "HSE06": {"mean_conductivity_at_300_K_W_per_m_K": {"pure": 1620, "1e17 per cm³": 1530, "1e18 per cm³": 1050, "1e19 per cm³": 327, "1e20 per cm³": 81.9, "1e21 per cm³": 23.5}, "defects_per_cm3_that_lower_it_by": {"a tenth": 1.9e+17, "half": 2e+18}, "with_1e20_defects_per_cm3": {"fall_at_300_K_percent": 95, "added_thermal_resistivity_at_300_K_m_K_per_kW": 12, "conductivity_at_300_K_with_part_of_the_scattering_W_per_m_K": {"the change of the bonds alone, as if the guest had no mass": 85.6}, "other_conductivities_W_per_m_K": {"at 200 K": {"pure": 2810, "with_defects": 110}, "at 400 K": {"pure": 1010, "with_defects": 68.8}, "at 600 K": {"pure": 505, "with_defects": 55.8}, "with boundaries that limit free paths to 20 nm, at 300 K": {"pure": 25.3, "with_defects": 13.9}, "with boundaries that limit free paths to 100 nm, at 300 K": {"pure": 114, "with_defects": 26.9}, "with boundaries that limit free paths to 1000 nm, at 300 K": {"pure": 657, "with_defects": 42.5}}, "below_which_half_of_the_heat_is_carried_by_relaxation_times_at_300_K": {"frequency_THz": {"pure": 5.8}, "free_path_nm": {"pure": 960}}, "mean_scattering_rates_of_phonons_at_300_K_per_ns": {"1.5 THz": {"in_the_pure_crystal": 3.2}, "2 THz": {"in_the_pure_crystal": 6.8}, "3 THz": {"in_the_pure_crystal": 7.6}, "4 THz": {"in_the_pure_crystal": 4.7}, "6 THz": {"in_the_pure_crystal": 3.5}, "8 THz": {"in_the_pure_crystal": 8.4}}}, "lowest_resonance": {"frequency_THz": 3.0}, "the_guest's_neighbours": [{"to": "4 B", "distance_Å": 2.14, "stretching_constant_eV_per_Å2": 6.0}, {"to": "6 As", "distance_Å": 2.54, "stretching_constant_eV_per_Å2": 9.5}], "principal_stiffnesses_against_moving_that_atom_alone_eV_per_Å2": {"Mo": [28.0, 28.0, 28.0]}}, "PBEsol": {"mean_conductivity_at_300_K_W_per_m_K": {"pure": 1250, "1e17 per cm³": 1190, "1e18 per cm³": 880, "1e19 per cm³": 306, "1e20 per cm³": 83.1, "1e21 per cm³": 25.3}, "defects_per_cm3_that_lower_it_by": {"a tenth": 2.5e+17, "half": 2.6e+18}, "with_1e20_defects_per_cm3": {"fall_at_300_K_percent": 93, "added_thermal_resistivity_at_300_K_m_K_per_kW": 11, "conductivity_at_300_K_with_part_of_the_scattering_W_per_m_K": {"the change of the bonds alone, as if the guest had no mass": 86.6}, "other_conductivities_W_per_m_K": {"at 200 K": {"pure": 2250, "with_defects": 114}, "at 400 K": {"pure": 770, "with_defects": 68.6}, "at 600 K": {"pure": 382, "with_defects": 54.4}, "with boundaries that limit free paths to 20 nm, at 300 K": {"pure": 24.3, "with_defects": 13.4}, "with boundaries that limit free paths to 100 nm, at 300 K": {"pure": 108, "with_defects": 26.2}, "with boundaries that limit free paths to 1000 nm, at 300 K": {"pure": 569, "with_defects": 42.3}}, "below_which_half_of_the_heat_is_carried_by_relaxation_times_at_300_K": {"frequency_THz": {"pure": 5.4}, "free_path_nm": {"pure": 840}}, "mean_scattering_rates_of_phonons_at_300_K_per_ns": {"1.5 THz": {"in_the_pure_crystal": 3.5}, "2 THz": {"in_the_pure_crystal": 7.3}, "3 THz": {"in_the_pure_crystal": 6.9}, "4 THz": {"in_the_pure_crystal": 4.9}, "6 THz": {"in_the_pure_crystal": 4.0}}}, "lowest_resonance": {"frequency_THz": 3.1}, "the_guest's_neighbours": [{"to": "4 B", "distance_Å": 2.15, "stretching_constant_eV_per_Å2": 6.5}, {"to": "6 As", "distance_Å": 2.54, "stretching_constant_eV_per_Å2": 8.8}], "principal_stiffnesses_against_moving_that_atom_alone_eV_per_Å2": {"Mo": [27.0, 27.0, 27.0]}}}, "structure": {"host": {"cell_in_Å": {"r²SCAN": {"a": 4.787}, "HSE06": {"a": 4.768}, "PBEsol": {"a": 4.778}}, "sites_in_r²SCAN": [["B", "4a", 0.0, 0.0, 0.0], ["As", "4c", 0.25, 0.25, 0.25]], "starting_structure": "a measured one from the Crystallography Open Database"}, "the_guest's_place_in_r²SCAN_as_fractions_of_the_cell": [0.249, 0.249, 0.751], "nearby_atoms_in_r²SCAN_in_Å_from_the_guest_with_x_along_a_and_y_in_the_plane_of_a_and_b": [["Mo", 0.0, 0.0, 0.0], ["B", -1.23, -1.23, 1.23], ["B", 1.25, 1.25, 1.24], ["B", -1.24, 1.25, -1.25], ["B", 1.25, -1.24, -1.25], ["As", 0.01, 0.01, 2.55], ["As", -2.55, 0.01, -0.01], ["As", 0.01, -2.55, -0.01], ["As", 0.0, 2.56, 0.0], ["As", 2.56, 0.0, 0.0], ["As", 0.0, 0.0, -2.56]]}, "notes": {"on all the methods": ["These values are for this defect alone, spread at random, with no clusters or precipitates. The higher concentrations may be far more than the crystal can dissolve.", "Spin–orbit coupling is left out.", "In r²SCAN, the added resistivity at 1e20 per cm³ changes by 6.8% without the finest mesh of wavevectors, by relaxation times.", "In the small supercell, one k-point leaves a force of up to 0.32 eV/Å in r²SCAN on the structure that was relaxed with several. So the defect feels its periodic images strongly there, and the other methods' differences from r²SCAN are less sure.", "The pure crystal's own force constants and scattering rates were calculated once beforehand, in 80 core-hours, which the runs below leave out."], "on PBEsol": ["Force constants that should be equal differ from their mean by up to 0.54 eV/Å², or 3% of a host atom's stiffness, so they are rough."]}, "run_times": ["r²SCAN relaxation in VASP, 2 runs (65 to 217 atoms): 419 to 507 s each on 32 vCPUs (AMD EPYC, Intel Xeon).", "r²SCAN relaxation in VASP (65 atoms): 61 s on 16 vCPUs (AMD EPYC).", "r²SCAN force constants in VASP (65 atoms): 537 s on 16 vCPUs (AMD EPYC).", "the change in the force constants, and the supercell's stability, 4 runs: 1 to 2 s each on 4 vCPUs (AMD EPYC, Intel Xeon).", "r²SCAN force constants in VASP, 2 runs (217 atoms): 1,157 to 1,766 s each on 32 vCPUs (AMD EPYC).", "the T-matrix, and the Boltzmann equation in phono3py, 3 runs: 254 to 517 s each on 16 vCPUs (AMD EPYC).", "the scattering's phase shifts, for any resonances, 3 runs: 69 to 76 s each on 16 vCPUs (AMD EPYC).", "HSE06 relaxation in VASP (65 atoms): 323 s on 16 vCPUs (AMD EPYC).", "HSE06 force constants in VASP (65 atoms): 1,249 s on 16 vCPUs (AMD EPYC).", "PBEsol relaxation in VASP (65 atoms): 109 s on 16 vCPUs (AMD EPYC).", "PBEsol force constants in VASP (65 atoms): 243 s on 16 vCPUs (AMD EPYC)."]}